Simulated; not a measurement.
{"formula": "C7H6Cl2O3S", "space_group": "P-1", "property": "orbital make-up of the electronic states", "method": {"name": "r²SCAN+rVV10, with Löwdin's projections of the states", "program": "our DFT code", "known_error": "In our tests on 61 crystals, our DFT code and VASP agreed within 0.05 eV on a centre and 1 point on a share nine times in ten, but another choice of orbitals often changes a share by 10 to 60% of itself, and typically moves a centre by 0.1 eV, or by 0.3 for an early metal's d and 0.7 for a metal's p."}, "notes": ["Our DFT code projects the states on free atoms' orbitals, made orthogonal by Löwdin's method, and our own script averages over energy, so counts and shares are approximate.", "A shell's centre is the mean energy of the middle 80% of its filled states, over all its element's atoms, and its marks are the means around their 10% and 90% points. Its count includes its share of the bonds, so a formally empty shell has one too.", "Energies are from the valence-band top, and states are counted down to −12 eV. A shell may have gaps between its marks, so its centre is a mean and needn't be a level. Weight in a distant band can pull a mark far out, and the centre too.", "The shares of the highest filled and the lowest empty state are means over any states that are degenerate with them. Those within 0.3 eV can differ, since a flatter band nearby can outweigh that state.", "The rest of the states lies in shells that aren't named, such as most elements' outer s, or in no orbital, as between the atoms.", "The remaining notes are on the crystal's structure and ground state.", "In a crystal of molecules, the gap in r²SCAN+rVV10 was typically 35 to 45% narrower than by G₀W₀ in our tests."], "caution": "Some of these results are doubtful; see the notes after them.", "values": {"filled_shells": {"C 2p": {"electrons_per_atom": 2.5, "centre_eV": -5.78, "lower_mark_eV": -9.5, "upper_mark_eV": -2.7}, "H 1s": {"electrons_per_atom": 0.6, "centre_eV": -6.3, "lower_mark_eV": -10.6, "upper_mark_eV": -3.2}, "O 2p": {"electrons_per_atom": 4.6, "centre_eV": -4.78, "lower_mark_eV": -8.6, "upper_mark_eV": -1.7}, "S 3p": {"electrons_per_atom": 4.0, "centre_eV": -2.2, "lower_mark_eV": -6.3, "upper_mark_eV": -0.1}, "Cl 3p": {"electrons_per_atom": 5.1, "centre_eV": -3.4, "lower_mark_eV": -7.2, "upper_mark_eV": -2.0}}, "shares_within_0.3_eV_of_the_valence_band_top_percent": {"S 3p": 75, "C 2p": 10, "O 2p": 5, "H 1s": 4, "Cl 3p": 3, "the rest": 2}, "shares_within_0.3_eV_of_the_conduction_band_bottom_percent": {"C 2p": 48, "O 2p": 24, "Cl 3p": 13, "H 1s": 6, "S 3p": 2, "the rest": 7}, "shares_of_the_highest_filled_state_percent": {"S 3p": 76, "C 2p": 10, "O 2p": 5, "H 1s": 4, "Cl 3p": 3, "the rest": 3}, "shares_of_the_lowest_empty_state_percent": {"C 2p": 48, "O 2p": 24, "Cl 3p": 13, "H 1s": 7, "S 3p": 1, "the rest": 7}}, "structure": {"cell": {"a": 6.084, "b": 8.031, "c": 10.243, "alpha": 74.56, "beta": 77.97, "gamma": 71.21}, "sites": [["C", "2i", 0.0438, 0.4912, 0.2312], ["C", "2i", 0.107, 0.622, 0.1015], ["C", "2i", 0.1101, 0.1696, 0.3598], ["C", "2i", 0.1256, 0.5915, 0.3159], ["C", "2i", 0.1531, 0.7408, 0.1835], ["C", "2i", 0.2026, 0.2989, 0.2414], ["C", "2i", 0.4442, 0.303, 0.2586], ["H", "2i", 0.0013, 0.3548, 0.6028], ["H", "2i", 0.1426, 0.5008, 0.7472], ["H", "2i", 0.192, 0.9286, 0.4669], ["H", "2i", 0.2126, 0.2511, 0.1489], ["H", "2i", 0.4455, 0.8294, 0.6998], ["H", "2i", 0.4648, 0.64, 0.838], ["O", "2i", 0.0921, 0.7907, 0.5816], ["O", "2i", 0.1362, 0.6264, 0.9819], ["O", "2i", 0.2639, 0.0136, 0.3908], ["S", "2i", 0.3874, 0.4429, 0.3823], ["Cl", "2i", 0.0875, 0.0608, 0.8149], ["Cl", "2i", 0.4218, 0.7937, 0.1289]], "relaxed_in": "r²SCAN+rVV10", "starting_structure": "a measured one from the Crystallography Open Database"}, "ground_state": {"method": "r²SCAN+rVV10", "program": "our DFT code", "energy_above_hull_meV_per_atom": 278, "magnetic_order": "none"}, "notes_on_the_results": {"notes": ["What a shell has below the lowest energy that is counted, as in the 2s bands of N, O and F, is left out, so its count can be short. That limit may run through a band here, so the marks and centres of H 1s may depend on it."]}, "run_times": {"this_property": ["Our DFT code, r²SCAN+rVV10 single point with density of states (38 atoms, 60 k-points, 480-point k-mesh for the density of states): 84 s on 16 vCPUs (AMD EPYC)."]}}